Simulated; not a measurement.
{"formula": "Ir6ZnAl5", "space_group": "Cmmm", "property": "relaxed structure and formation energy", "method": {"name": "r²SCAN", "program": "our DFT code", "known_error": "On alloys and other crystals with few anions or none in our tests, it missed measured formation enthalpies by 0.05 eV per atom and volumes by 1.5% on average. Its competing phases and elements may have used any of our builds. Put on one zero, their energies agreed within 0.13 meV per atom in nine of ten, but about one magnetic run in fifty ended in another state."}, "notes": ["A learned potential took the relaxation's first steps, and DFT finished it. No distortion of lower symmetry was looked for, except any that an order of spins or orbitals brings, so the crystal may be unstable against one.", "The values with spin–orbit coupling rest on a further run, with no atom moved. All the others leave it out. In our tests on six compounds, our DFT code and VASP differed by 0.01 eV per atom on average in the coupling's effect on the formation energy.", "The hull is built from a list of measured and predicted phases of these elements, in the same method. Most of those were relaxed by a learned potential and then loosely by DFT, which in a few left the potential's cell as it was.", "In our tests the cohesive energies of 22 transition metals missed by 0.4 eV per atom on average, and a compound carries its elements' errors in proportion.", "The states at the Fermi level are averaged over about 0.1 eV.", "A label such as Ir1 counts that element's sites, in the structure's order.", "The formation energy is relative to fcc Ir, hcp Zn and fcc Al.", "Our list of phases has no other structure of this formula, so none was compared."], "structure": {"cell": {"a": 4.231, "b": 12.696, "c": 5.985}, "sites": [["Ir", "4k", 0, 0, 0.2537], ["Ir", "8n", 0, 0.3319, 0.2509], ["Zn", "2b", 0.5, 0, 0], ["Al", "2c", 0.5, 0, 0.5], ["Al", "4i", 0, 0.1651, 0], ["Al", "4j", 0, 0.167, 0.5]], "relaxed_in": "r²SCAN", "before_relaxation": {"source": "a calculated one from the Alexandria database", "space_group": "Cmmm", "cell": {"a": 4.272, "b": 12.822, "c": 6.026}, "sites": [["Ir", "4k", 0, 0, 0.2543], ["Ir", "8n", 0, 0.3316, 0.2511], ["Zn", "2b", 0.5, 0, 0], ["Al", "2c", 0.5, 0, 0.5], ["Al", "4i", 0, 0.165, 0], ["Al", "4j", 0, 0.167, 0.5]]}}, "values": {"formation_energy_eV_per_atom": -0.948, "energy_above_hull_meV_per_atom": 0, "cohesive_energy_eV_per_atom": 6.13, "band_gap_eV": 0.0, "states_at_fermi_level_per_eV_per_atom": 0.1, "unenhanced_sommerfeld_coefficient_mJ_per_K2_per_mol_of_atoms": 0.25, "density_g_per_cm3": 13.98, "volume_Å3_per_atom": 13.4, "magnetic_order": "none", "formation_energy_with_spin_orbit_eV_per_atom": -0.921, "band_gap_with_spin_orbit_eV": 0.0, "states_at_fermi_level_with_spin_orbit_per_eV_per_atom": 0.11, "dimensions_of_bonding": 3, "is_polar": false, "nearest_neighbours_Å": {"Ir–Al": 2.57, "Ir–Zn": 2.6}, "neighbours": {"Ir1": "6 Al (4 at 2.58 and 2 at 2.59 Å), 2 Zn at 2.60 Å and 6 Ir (1 at 2.95, 4 at 3.01 and 1 at 3.04 Å)", "Ir2": "7 Al (1 at 2.57, 4 at 2.59 and 2 at 2.60 Å), 1 Zn at 2.61 Å and 6 Ir at 2.97 to 3.01 Å", "Zn": "8 Ir (4 at 2.60 and 4 at 2.61 Å) and 6 Al (4 at 2.98 and 2 at 2.99 Å)", "Al1": "8 Ir (4 at 2.58 and 4 at 2.60 Å), 2 Zn at 2.99 Å and 4 Al at 3.00 Å", "Al2": "8 Ir (6 at 2.59 and 2 at 2.60 Å), 2 Zn at 2.98 Å and 4 Al (2 at 2.99 and 2 at 3.02 Å)", "Al3": "8 Ir (2 at 2.57, 2 at 2.58 and 4 at 2.59 Å) and 6 Al (4 at 2.99 and 2 at 3.00 Å)"}, "lowest_mixture_of_other_formulas": [{"formula": "Ir5ZnAl4", "space_group": "P4/mmm", "share_of_atoms": 0.833, "formation_energy_eV_per_atom": -0.92, "structure_is_from": "Alexandria"}, {"formula": "IrAl", "space_group": "Pm-3m", "share_of_atoms": 0.167, "formation_energy_eV_per_atom": -1.037, "structure_is_from": "the Materials Project"}], "energy_above_that_mixture_meV_per_atom": -9}, "notes_on_the_results": {"notes": ["The relaxed crystal is itself among the listed phases, one from Alexandria.", "No lower state came from starting with parallel spins."]}, "run_times": {"relaxation_and_ground_state": ["The learned potential PET-MAD, first guess at the structure, which DFT may not use (12 atoms): 15 s on 4 vCPUs (Intel Xeon).", "Our DFT code, r²SCAN single point, 5 runs (12 atoms): from 10 s (192 k-points, light settings) to 24 s (540 k-points) on 4 vCPUs (AMD EPYC), summing to 77 s.", "Our DFT code, r²SCAN relaxation, 2 runs (12 atoms): 13 s (216 k-points, 6 steps) and 13 s (540 k-points, 4 steps) on 16 vCPUs (AMD EPYC).", "Our DFT code, r²SCAN single point with band energies (12 atoms, 270 k-points, bands at 244 k-points): 9 s on 16 vCPUs (AMD EPYC).", "Our DFT code, r²SCAN single point with density of states (12 atoms, 144 k-points, 1,152-point k-mesh for the density of states): 11 s on 16 vCPUs (AMD EPYC).", "Our DFT code, r²SCAN+SOC single point with density of states (12 atoms, 144 k-points, 1,152-point k-mesh for the density of states): 37 s on 16 vCPUs (AMD EPYC).", "Together these used 28 vCPU-minutes."]}}